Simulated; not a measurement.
{"material": "amorphous SiO₂/largely crystalline HfO₂ with an oxide layer of 50% Sc and 50% W", "family": "dipole layers between amorphous silica and largely crystalline hafnia", "design": {"dopant": "W", "codopant": "Sc", "share": 50}, "added_cations_1e14_per_cm2": {"Sc": 3.63, "W": 3.63}, "method": "Learned potentials made this structure. NEP89 quenched the two films, and PET-MAD relaxed them, and then, with every mass set to 25 u, melted the middle of the stack at 5000 K, held it at 3200 K for 4.5 ps, cooled it to 1400 K in 9 ps and then to 100 K, and relaxed it. r²SCAN at 500 eV (PAW, Γ point, dipole correction) then relaxed it for up to 12 steps, towards 0.12 eV/Å. Atoms tagged 0 stayed where the potentials put them, and those tagged 2 moved as one body. The undoped stacks' and crystalline oxides' values were calculated beforehand in the DFT code, with the same PAW files. A threshold shift is the vacuum step of a blank, which is the same stack with a layer of HfO₂, less this stack's.", "check_against_measurements": "This method missed its check: for six elements, differences between mean shifts were 0.32 V off, where 0.25 was allowed and predicting no change gives 0.44. That supports a large change's direction, and not its size. The other quantities are unchecked. Measured with Sc alone, in other stacks: −0.05 V for a whole film of its oxide, with fixed charge taken out (Adachi et al., ECS Transactions 11(4), 157, 2007). No measured shift was compared for W.", "limits": "There is no silicon channel, gate metal or fixed charge, and the layer was put at the interface by hand. The potentials have no explicit long-range electrostatics. PET-MAD's energies favour large dipoles more than r²SCAN's do, so it probably exaggerates differences between layers. The slab's free faces can set its gap. The melt's height is fixed by an assumed volume for each oxide, which the added thickness mostly repeats.", "note": "This is one small glass. Its step scatters from glass to glass by 0.6 to 1.2 V, depending on the layer, so only the mean of many is a prediction. A state's shares are as the DFT code divides it among the atoms, and another division would give other shares.", "zero_of_the_shifts": "The blank only adds HfO₂ to HfO₂, which should shift nothing, yet its vacuum step lies 0.26 ± 0.05 V from that of the stack with no layer, for an unknown cause. So the zero of these shifts is unsure by about that much, and those from the blank were mostly more negative than the measured ones. This layer's mean shift is negative from the blank and positive from the stack with no layer, so the calculation doesn't show which way it moves a threshold.", "threshold_shift_of_all_cells_V": {"mean": -0.121, "standard_error": 0.074, "cells": 128, "mean_from_the_stack_with_no_layer": 0.144}, "r2SCAN": {"vacuum_step_hafnia_less_silica_eV": -2.396, "slab_gap_eV": 3.028, "highest_filled_state_shares": {"O": 0.95, "Si": 0.03, "Hf": 0.0, "W": 0.0, "Sc": 0.02}, "lowest_empty_state_shares": {"O": 0.39, "Si": 0.0, "Hf": 0.02, "W": 0.51, "Sc": 0.07}, "threshold_shift_V": 1.428, "largest_force_left_eV_per_angstrom": 0.088, "dopants": {"Sc": {"effective_coordination_number": 5.09, "oxygen_bond_angstrom": 2.083, "share_of_its_oxygens_on_Si": 0.16, "share_of_its_oxygens_on_Hf": 0.68}, "W": {"effective_coordination_number": 4.17, "oxygen_bond_angstrom": 1.809, "share_of_its_oxygens_on_Si": 0.06, "share_of_its_oxygens_on_Hf": 0.61}}, "Si_O_Si_bridges": 46, "oxygens_on_one_Si": 4, "O_O_bonds": 0}, "structure_from_the_learned_potentials": {"cell_angstrom": [10.5, 10.5, 30.0], "elements": "O O O Si O O Si O O Si Si Si O O Si Si O Si O Si O Si Si Si O O Si O Si O O O Si Si O O Si O O Si O O Si O O O O O O O O O O Si O Si Si O O Si O O O O O O O O Si O O O O Hf Hf O O O O O O O O Hf Hf O O Hf O O O Hf O O O O Hf Hf O O O O Hf O Hf O O O Hf O Hf Hf O O O O O Hf Hf Hf O O O Hf Hf O O Hf O Hf O O O Hf O Hf O O O O Hf O Hf O O O W O O O O O Sc O W O O O O Sc Sc W O W O O O O O Sc", "tags": "01101111001111000100001000001101110101111011110100001100111001111000101021211221222121121211111111222211122221221211122112212211122222112112221111111111111111111111111111", "positions_angstrom": [[9.99, 1.163, 5.453], [6.597, 1.386, 10.764], [3.956, 7.792, 11.114], [6.334, 0.602, 7.243], [10.191, 8.39, 9.433], [7.676, 5.311, 12.49], [8.397, 3.996, 11.925], [10.497, 9.238, 11.984], [8.33, 4.993, 7.945], [7.31, 4.896, 9.21], [10.478, 1.698, 9.333], [4.374, 8.836, 9.854], [8.193, 9.622, 10.75], [0.413, 2.891, 10.287], [10.016, 8.405, 7.834], [2.273, 7.023, 7.063], [2.165, 5.665, 6.165], [7.494, 6.601, 11.553], [5.89, 4.426, 8.529], [10.462, 2.546, 6.242], [2.137, 4.033, 8.234], [7.879, 7.685, 6.02], [3.548, 3.283, 11.187], [8.198, 4.75, 6.329], [9.816, 9.944, 7.333], [5.176, 10.099, 6.691], [4.969, 8.501, 6.913], [7.59, 0.715, 6.224], [6.062, 10.324, 13.928], [6.986, 6.25, 10.038], [8.616, 7.689, 7.457], [5.642, 1.194, 13.252], [0.805, 3.986, 11.366], [9.509, 8.676, 10.887], [2.608, 6.528, 8.588], [8.053, 3.941, 10.314], [9.007, 10.452, 6.008], [2.194, 3.536, 12.119], [3.635, 4.602, 10.24], [7.661, 0.44, 10.005], [3.287, 1.918, 10.351], [3.49, 7.952, 6.468], [5.182, 8.423, 12.02], [8.937, 7.269, 11.443], [8.974, 1.308, 9.692], [4.977, 9.187, 13.444], [8.546, 9.016, 5.256], [9.98, 4.098, 12.29], [6.987, 0.029, 8.608], [0.841, 7.789, 7.112], [8.214, 6.169, 5.486], [1.482, 3.083, 5.881], [2.436, 0.067, 12.014], [6.215, 2.167, 12.11], [6.249, 7.796, 6.175], [5.566, 3.624, 7.13], [2.376, 5.158, 9.394], [6.375, 7.428, 12.34], [1.05, 0.547, 9.674], [2.477, 4.132, 6.649], [10.492, 2.224, 7.825], [7.624, 2.779, 12.652], [5.545, 9.486, 10.823], [3.247, 9.908, 9.513], [5.004, 3.225, 11.901], [5.664, 2.043, 7.443], [4.088, 3.887, 6.502], [4.992, 8.235, 8.502], [2.474, 0.496, 10.473], [6.736, 4.058, 6.082], [1.147, 5.306, 10.459], [9.41, 3.754, 5.899], [3.52, 0.406, 22.73], [8.632, 0.404, 20.62], [2.107, 5.663, 23.215], [2.63, 7.405, 19.148], [4.82, 9.472, 20.48], [8.728, 2.165, 24.695], [8.73, 9.16, 24.696], [0.005, 7.253, 19.195], [0.992, 0.414, 22.93], [6.243, 3.915, 22.93], [0.67, 9.164, 24.742], [1.244, 5.63, 19.292], [10.024, 0.413, 24.322], [2.578, 2.226, 21.104], [9.251, 7.914, 15.506], [2.108, 9.163, 23.216], [4.871, 5.799, 20.938], [8.729, 5.665, 24.697], [2.311, 9.179, 21.004], [3.693, 4.005, 20.686], [10.014, 9.394, 20.37], [3.07, 4.556, 18.847], [7.64, 5.664, 21.072], [7.551, 8.958, 17.123], [9.022, 7.28, 20.582], [0.896, 0.518, 16.699], [8.771, 7.408, 22.738], [3.478, 9.161, 24.688], [8.772, 0.409, 22.739], [0.67, 2.164, 24.743], [0.724, 7.205, 15.844], [1.836, 6.117, 17.15], [3.956, 7.637, 20.662], [6.244, 0.416, 22.93], [3.519, 3.91, 22.732], [0.991, 3.913, 22.927], [4.772, 7.413, 24.317], [9.543, 1.998, 19.613], [7.36, 9.164, 23.223], [2.106, 2.164, 23.215], [7.572, 8.996, 20.946], [5.918, 2.164, 24.743], [7.613, 10.018, 13.969], [9.382, 0.749, 17.036], [4.106, 7.858, 16.216], [4.771, 0.412, 24.316], [10.024, 3.913, 24.321], [3.303, 0.498, 20.33], [7.674, 2.172, 21.225], [0.993, 7.413, 22.929], [6.245, 7.415, 22.932], [8.91, 3.756, 20.596], [4.772, 3.913, 24.316], [5.918, 5.663, 24.744], [6.277, 2.284, 17.28], [8.177, 2.105, 17.991], [10.133, 5.373, 20.65], [7.358, 2.164, 23.222], [3.477, 2.162, 24.686], [3.478, 5.665, 24.687], [0.671, 5.662, 24.742], [10.024, 7.412, 24.321], [1.646, 7.964, 14.382], [1.124, 8.936, 19.25], [3.521, 7.409, 22.73], [2.797, 0.005, 15.905], [5.234, 7.28, 18.958], [8.769, 3.912, 22.739], [7.359, 5.664, 23.224], [5.918, 9.166, 24.743], [6.297, 5.489, 19.49], [5.305, 4.936, 17.648], [2.282, 5.568, 21.084], [9.532, 5.967, 17.079], [8.161, 7.172, 16.913], [0.192, 10.433, 14.927], [4.678, 9.899, 18.005], [0.961, 2.543, 16.212], [5.646, 10.466, 15.525], [7.869, 4.01, 18.936], [1.278, 9.616, 13.311], [0.337, 4.097, 18.319], [0.015, 4.058, 16.509], [5.462, 3.652, 19.829], [7.794, 7.093, 18.892], [0.394, 5.174, 15.146], [6.884, 6.356, 16.159], [3.777, 6.326, 17.622], [8.78, 9.897, 15.515], [4.766, 3.091, 17.844], [8.89, 3.348, 16.399], [4.27, 9.619, 16.344], [1.858, 0.28, 18.813], [3.701, 2.961, 16.516], [4.098, 1.793, 19.006], [0.811, 8.936, 17.193], [7.402, 0.443, 19.044], [6.432, 9.102, 19.115]]}, "structure_after_r2SCAN": {"cell_angstrom": [10.5, 10.5, 30.0], "elements": "O O O Si O O Si O O Si Si Si O O Si Si O Si O Si O Si Si Si O O Si O Si O O O Si Si O O Si O O Si O O Si O O O O O O O O O O Si O Si Si O O Si O O O O O O O O Si O O O O Hf Hf O O O O O O O O Hf Hf O O Hf O O O Hf O O O O Hf Hf O O O O Hf O Hf O O O Hf O Hf Hf O O O O O Hf Hf Hf O O O Hf Hf O O Hf O Hf O O O Hf O Hf O O O O Hf O Hf O O O W O O O O O Sc O W O O O O Sc Sc W O W O O O O O Sc", "tags": "01101111001111000100001000001101110101111011110100001100111001111000101021211221222121121211111111222211122221221211122112212211122222112112221111111111111111111111111111", "positions_angstrom": [[9.99, 1.163, 5.453], [6.597, 1.357, 10.784], [3.948, 7.763, 11.101], [6.334, 0.602, 7.243], [10.186, 8.383, 9.436], [7.674, 5.297, 12.497], [8.396, 3.988, 11.919], [10.483, 9.223, 11.991], [8.33, 4.993, 7.945], [7.31, 4.896, 9.21], [10.482, 1.699, 9.332], [4.371, 8.82, 9.854], [8.191, 9.616, 10.752], [0.423, 2.886, 10.293], [10.016, 8.405, 7.834], [2.273, 7.023, 7.063], [2.165, 5.665, 6.165], [7.491, 6.589, 11.561], [5.89, 4.426, 8.529], [10.462, 2.546, 6.242], [2.137, 4.033, 8.234], [7.879, 7.685, 6.02], [3.55, 3.273, 11.19], [8.198, 4.75, 6.329], [9.816, 9.944, 7.333], [5.176, 10.099, 6.691], [4.969, 8.501, 6.913], [7.59, 0.715, 6.224], [6.044, 10.277, 13.92], [6.988, 6.246, 10.046], [8.616, 7.689, 7.457], [5.669, 1.177, 13.283], [0.811, 3.985, 11.365], [9.497, 8.662, 10.884], [2.608, 6.528, 8.588], [8.044, 3.932, 10.314], [9.007, 10.452, 6.008], [2.2, 3.539, 12.123], [3.64, 4.587, 10.237], [7.668, 0.435, 10.002], [3.289, 1.904, 10.364], [3.49, 7.952, 6.468], [5.17, 8.389, 12.009], [8.932, 7.261, 11.459], [8.981, 1.307, 9.709], [4.939, 9.165, 13.43], [8.546, 9.016, 5.256], [9.98, 4.096, 12.283], [6.987, 0.029, 8.608], [0.841, 7.789, 7.112], [8.214, 6.169, 5.486], [1.482, 3.083, 5.881], [2.431, 0.045, 12.011], [6.221, 2.149, 12.122], [6.249, 7.796, 6.175], [5.566, 3.624, 7.13], [2.382, 5.153, 9.39], [6.367, 7.408, 12.353], [1.051, 0.545, 9.675], [2.477, 4.132, 6.649], [10.492, 2.224, 7.825], [7.632, 2.766, 12.652], [5.543, 9.461, 10.829], [3.249, 9.896, 9.52], [5.003, 3.199, 11.915], [5.664, 2.043, 7.443], [4.088, 3.887, 6.502], [4.992, 8.235, 8.502], [2.474, 0.485, 10.468], [6.736, 4.058, 6.082], [1.154, 5.304, 10.459], [9.41, 3.754, 5.899], [3.488, 0.366, 22.757], [8.588, 0.363, 20.644], [2.075, 5.623, 23.242], [2.589, 7.364, 19.145], [4.766, 9.427, 20.487], [8.696, 2.125, 24.721], [8.698, 9.12, 24.723], [-0.034, 7.216, 19.235], [0.96, 0.374, 22.956], [6.211, 3.875, 22.957], [0.638, 9.124, 24.768], [1.196, 5.59, 19.312], [9.992, 0.373, 24.349], [2.537, 2.185, 21.128], [9.225, 7.857, 15.53], [2.076, 9.123, 23.242], [4.832, 5.758, 20.974], [8.697, 5.625, 24.724], [2.264, 9.128, 21.024], [3.642, 3.973, 20.709], [9.971, 9.364, 20.379], [3.033, 4.52, 18.874], [7.603, 5.62, 21.102], [7.538, 8.898, 17.147], [8.981, 7.242, 20.604], [0.86, 0.47, 16.687], [8.739, 7.368, 22.764], [3.446, 9.121, 24.715], [8.74, 0.369, 22.766], [0.638, 2.124, 24.77], [0.691, 7.168, 15.827], [1.782, 6.057, 17.164], [3.9, 7.588, 20.673], [6.212, 0.376, 22.956], [3.486, 3.87, 22.759], [0.958, 3.873, 22.954], [4.739, 7.373, 24.344], [9.509, 1.946, 19.641], [7.328, 9.124, 23.249], [2.074, 2.124, 23.241], [7.524, 8.96, 20.973], [5.886, 2.124, 24.77], [7.587, 9.929, 13.956], [9.345, 0.699, 17.035], [4.074, 7.786, 16.219], [4.739, 0.372, 24.342], [9.992, 3.873, 24.348], [3.251, 0.46, 20.335], [7.64, 2.135, 21.251], [0.961, 7.373, 22.956], [6.213, 7.375, 22.958], [8.884, 3.71, 20.614], [4.739, 3.873, 24.343], [5.886, 5.623, 24.771], [6.255, 2.236, 17.293], [8.153, 2.056, 18.006], [10.094, 5.336, 20.682], [7.326, 2.124, 23.248], [3.444, 2.122, 24.712], [3.446, 5.625, 24.713], [0.639, 5.622, 24.768], [9.992, 7.372, 24.348], [1.647, 7.941, 14.408], [1.085, 8.893, 19.256], [3.488, 7.369, 22.757], [2.775, -0.045, 15.922], [5.194, 7.232, 18.994], [8.737, 3.872, 22.766], [7.327, 5.624, 23.25], [5.886, 9.126, 24.77], [6.254, 5.444, 19.526], [5.274, 4.879, 17.686], [2.246, 5.548, 21.108], [9.504, 5.917, 17.125], [8.13, 7.114, 16.942], [0.166, 10.384, 14.93], [4.652, 9.833, 17.991], [0.929, 2.508, 16.249], [5.637, 10.381, 15.526], [7.826, 3.957, 18.975], [1.28, 9.585, 13.295], [0.296, 4.046, 18.366], [0.001, 4.032, 16.539], [5.404, 3.612, 19.856], [7.762, 7.041, 18.921], [0.336, 5.133, 15.155], [6.849, 6.312, 16.178], [3.737, 6.267, 17.626], [8.758, 9.843, 15.503], [4.745, 3.037, 17.872], [8.878, 3.315, 16.445], [4.244, 9.549, 16.331], [1.825, 0.234, 18.822], [3.673, 2.905, 16.551], [4.086, 1.73, 19.033], [0.762, 8.887, 17.209], [7.367, 0.398, 19.063], [6.383, 9.073, 19.143]]}, "run_times": ["melt and quench of 2 cells with the learned potential PET-MAD, 64 runs (170 atoms): 4,254 to 5,451 s each on 4 vCPUs (AMD EPYC).", "r²SCAN relaxation, 128 runs (170 atoms): 150 to 1,060 s each on 16 vCPUs (AMD EPYC, Intel Xeon).", "HSE06 single point, 4 runs (170 atoms): 448 to 1,343 s each on 16 vCPUs (AMD EPYC, Intel Xeon)."]}